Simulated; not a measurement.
{"formula": "LaScGe2O7", "space_group": "C2", "property": "second-order optical susceptibility", "method": {"name": "r²SCAN perturbation theory to third order, for the electrons at low frequency with the ions held", "program": "The DFT code, with our own scripts for the figures over directions", "known_error": "In our tests on 17 crystals with gaps over 1.5 eV in r²SCAN, a main entry was typically 15% from the one measured with infrared light and at worst 3 times it, in NaNO₂, and small entries were far rougher."}, "notes": ["The response has local fields but no excitons, and keeps r²SCAN's own gap, which is about 4.7 eV on its k-mesh, though a mesh can miss the band edges.", "d is half of χ⁽²⁾, in Voigt's notation with x along a, y along b and z normal to both. Symmetry, and Kleinman's at low frequency, gives the entries that aren't listed, and all change sign in the inverted crystal.", "A powder's d is Kurtz and Perry's root mean square over orientations, which ignores phase matching. The largest d is a size, without its sign.", "The remaining notes are on the crystal's structure and ground state.", "The gap in r²SCAN is typically 20 to 30% too narrow, by our tests."], "values": {"powder_d_pm_per_V": 0.88, "largest_d_with_pump_and_harmonic_polarised_alike_pm_per_V": 1.5, "light_polarised_for_that_d": "at θ = 71° from z and φ = 47° from x", "d_pm_per_V": {"d22": -0.97, "d16": -0.78, "d14": -0.64, "d23": 0.2}, "refractive_indices_for_light_polarised": {"at θ = 20° from z and φ = 180° from x": 1.853, "along b": 1.893, "at θ = 70° from z and φ = 0° from x": 1.924}, "miller_ratio_pm_per_V": 0.052}, "structure": {"cell": {"a": 7.082, "b": 8.912, "c": 4.857, "beta": 100.08}, "sites": [["La", "2a", 0, 0, 0], ["Sc", "2a", 0, 0.5963, 0], ["Ge", "4c", 0.2228, 0.2788, 0.4229], ["O", "2b", 0, 0.2075, 0.5], ["O", "4c", 0.115, 0.7853, 0.2654], ["O", "4c", 0.1969, 0.4443, 0.228], ["O", "4c", 0.2242, 0.6298, 0.7859]], "relaxed_in": "r²SCAN", "starting_structure": "a calculated one from the Alexandria database"}, "ground_state": {"method": "r²SCAN", "program": "dft", "energy_above_hull_meV_per_atom": 10, "magnetic_order": "none"}, "notes_on_the_results": {"notes": ["Miller's ratio is the powder's d over the cube of the mean linear susceptibility. The run bounds its own numerical error at 0.01 pm/V in an entry of d."]}, "run_times": {"this_property": ["r²SCAN DFPT Raman tensors and χ⁽²⁾ with their ground state (11 atoms, 36 k-points, 80-point k-mesh for the density and further k-points of its own for the field's response): 31 s on 16 vCPUs (AMD EPYC)."]}}